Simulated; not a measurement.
{"formula": "Y2Ni3ZnSi4", "space_group": "P-4m2", "property": "plasma frequency and Fermi velocity", "method": {"name": "r²SCAN", "program": "The DFT code and BoltzTraP2 26.3.1", "known_error": "In our tests on 28 metals, its plasma frequencies missed the measured ones by 13% in the median and were mostly too high, most of all in the magnets Fe and FeSn, at 1.7 and 2.6 times the measured."}, "notes": ["BoltzTraP2 interpolated the bands from 140 irreducible k-points. The sums over the Fermi surface are at 300 K, without spin–orbit coupling. The plasma frequency is Drude's, unscreened. All electrons are taken to have one mean free path λ, which isn't calculated. Correlations that make electrons heavier are left out."], "values": {"plasma_frequency_eV": 4.82, "rms_fermi_velocity_1e5_m_per_s": 6.59, "resistivity_times_mean_free_path_1e-16_ohm_m2": 14.3, "lowest_plasma_frequency_eV": 3.21, "highest_plasma_frequency_eV": 5.46, "resistivity_times_mean_free_path_along_best_axis_1e-16_ohm_m2": 11.2, "resistivity_times_mean_free_path_along_worst_axis_1e-16_ohm_m2": 32.0}, "structure": {"cell": {"a": 3.945, "c": 9.708}, "sites": [["Y", "2g", 0, 0.5, 0.2572], ["Ni", "1a", 0, 0, 0], ["Ni", "2g", 0, 0.5, 0.6211], ["Zn", "1b", 0.5, 0.5, 0], ["Si", "1c", 0.5, 0.5, 0.5], ["Si", "1d", 0, 0, 0.5], ["Si", "2g", 0, 0.5, 0.8563]], "relaxed_in": "r²SCAN", "starting_structure": "a calculated one from the Alexandria database"}, "ground_state": {"method": "r²SCAN", "program": "dft", "energy_above_hull_meV_per_atom": 0, "magnetic_order": "none"}, "notes_on_the_results": {"notes": ["The plasma frequency is 5.46 eV in the ab plane and 3.21 along c, with a root mean square of 4.82. On their own k-mesh, these sums have 0.31 states per eV and atom at the Fermi level.", "The resistivity times λ is 11.2 × 10⁻¹⁶ Ω m² in the ab plane and 32.0 along c, with a harmonic mean of 14.3."]}, "run_times": {"this_property": ["r²SCAN single point with band energies (10 atoms, 294 k-points, bands at 60 k-points): 19 s on 4 vCPUs (AMD EPYC).", "r²SCAN single point with band energies, 2 runs (10 atoms, 294 k-points): 10 s (bands at 140 k-points) and 23 s (bands at 320 k-points) on 16 vCPUs (AMD EPYC).", "BoltzTraP2, band interpolation and Boltzmann transport, 2 runs (10 atoms, 5 bands): 5 s (60 irreducible k-points) and 6 s (140 irreducible k-points) on 4 vCPUs (AMD EPYC).", "Together these used 11 vCPU-minutes."]}}